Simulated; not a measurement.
{"formula": "V5Ru6Ga", "space_group": "Cmmm", "property": "Bader charges", "method": {"name": "r²SCAN, with Bader's analysis of the density", "program": "our DFT code", "known_error": "In our tests on over 100 crystals, our DFT code's and VASP's mean charges of an element differed by 0.01 e in the median, and by about 0.3 e at most, in perchlorates, where our DFT code's match a calculation with all the electrons."}, "notes": ["Sites are numbered by element in the order of the structure's list, and are given only where an element's atoms differ by 0.05 e or more.", "A Bader charge is not an oxidation state: in a salt it's usually smaller, and in an alloy it also counts how the atoms share the space.", "Our own script averages the atoms' charges, and gives any maximum of the density on a bond between two like atoms of a non-metal or metalloid to those atoms.", "Electrons between the atoms, as in an electride, count as an atom's unless the density has a maximum there.", "The remaining notes are on the crystal's structure and ground state.", "r²SCAN can give a metal moments that are too large, or that the real one lacks, and can choose the wrong order."], "values": {"mean_charges_e": {"V": 1.14, "Ru": -1.01, "Ga": 0.35}, "charges_of_unlike_sites_e": {"Ru1": -0.96, "Ru2": -1.03}, "mean_basin_volumes_Å3": {"V": 9.2, "Ru": 17.2, "Ga": 11.1}}, "structure": {"cell": {"a": 4.213, "b": 12.733, "c": 5.988}, "sites": [["V", "2a", 0, 0, 0], ["V", "4i", 0, 0.3294, 0], ["V", "4j", 0, 0.3351, 0.5], ["Ru", "4l", 0, 0.5, 0.2483], ["Ru", "8n", 0, 0.166, 0.2527], ["Ga", "2d", 0, 0, 0.5]], "relaxed_in": "r²SCAN", "starting_structure": "a calculated one from the Alexandria database"}, "ground_state": {"method": "r²SCAN", "program": "our DFT code", "energy_above_hull_meV_per_atom": 15, "magnetic_order": "ferromagnetic"}, "run_times": {"this_property": ["Our DFT code, r²SCAN single point with Bader charges (12 atoms, 576 k-points, spin-polarised): 50 s on 16 vCPUs (AMD EPYC)."]}}